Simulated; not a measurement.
{"formula": "FeSi", "space_group": "P2_13", "property": "dilute substitutional solute", "of": {"solute": "P"}, "method": {"name": "r²SCAN supercell, relaxed in a fixed cell and corrected for its strain", "program": "dft", "known_error": "In pure non-magnetic metals, plain r²SCAN missed 22 measured heats of solution by 0.13 eV on average and up to 0.5, 32 changes of volume by 0.6 Å³ and up to 3.8, with transition metals' the worst, and 18 bindings with a vacancy by 0.07 eV and up to 0.2, and all three heats at saturation were 0.3 to 0.7 eV too high; no compound was checked; no magnet was checked in this functional."}, "notes": ["One atom of P took the place of one of Si or Fe in an antiferromagnetic supercell of 80 atoms that repeats every 9.8 Å, and the atoms were relaxed in the fixed cell. Each of four unlike sites was calculated.", "The remaining notes are on the crystal's structure and ground state.", "r²SCAN can give a metal moments that are too large, or that the real one lacks, and can choose the wrong order."], "caution": "Some of these results are doubtful; see the notes after them.", "structure": {"cell": {"a": 4.445}, "sites": [["Fe", "4a", 0.1109, 0.1109, 0.1109], ["Si", "4a", 0.4052, 0.4052, 0.4052]], "relaxed_in": "r²SCAN", "starting_structure": "a calculated one from the Materials Project"}, "values": {"replaces": "Si", "heat_of_solution_from_its_element_eV": -0.31, "chemical_potential_of_the_replaced_atom_for_that_heat_from_its_element_eV": -0.4, "heat_of_solution_at_saturation_eV": 0.43, "change_of_volume_Å3_per_solute_atom": -1.0}, "ground_state": {"method": "r²SCAN", "program": "dft", "energy_above_hull_meV_per_atom": 0, "magnetic_order": "antiferromagnetic", "kind_of_order_is_decided_in_this_method": false}, "notes_on_the_results": {"notes": ["Its heat of solution on Si is −0.31 eV, counted from black P (space group Cmce; measured enthalpies usually start from red P or else from white P, which lies higher), so dissolving it gives off heat. That is for the growth of the host that favours the solute most, with a chemical potential, counted from the element at 0 K, of −0.40 eV for Si, in equilibrium with solid Fe₃Si from our own calculations. The heat would be −0.29 eV on Si, 2.36 eV on Fe and 2.55 eV on Fe, in the growth that favours each. So those differences needn't be site preferences. The P prefers the site of Si to that of Fe by 2.76 eV where the host is grown poorest in Si, and the site of Si to that of Fe by 2.57 eV where it is poorest in Fe. At saturation the heat on Si is 0.43 eV, with chemical potentials, counted from the elements at 0 K, of −0.64 eV for P and −0.30 eV for Si, in equilibrium with solid FeP from the Materials Project. The higher the heat at saturation, the less dissolves.", "With the P on Si, relaxing moves the nearest atoms: 7 Fe by 0.01 to 0.13 Å inwards; 2 Si by 0.05 Å outwards. The P ends 0.07 Å off the site, and as nearest neighbours has 7 Fe at 2.21 to 2.49 Å and 4 Si at 2.69 to 2.83 Å. By the cell's stress and the host's bulk modulus, each atom of P would shrink the crystal by 1.0 Å³, or 9% of a mean atom's volume. The P has next to no moment.", "On Si the P would change the volume by −1.1 Å³, and has 7 Fe at 2.21 to 2.48 Å and 1 Si at 2.72 Å. On Fe it would change the volume by +2.5 Å³, ends 0.50 Å off the site, and has 3 Fe at 2.24 to 2.38 Å and 6 Si at 2.34 to 2.65 Å.", "With the P on Fe, a check fails. It changes the moments of atoms over 5.0 Å away by up to 0.4 μB, so the supercell has left the crystal's magnetic state. That bears only on a much dearer site's figure.", "No site between the atoms was calculated. Each cell was relaxed again after the P had been pushed 0.3 Å off its place, so that no symmetry could hold it. That gained no more than 0.02 eV. A lower form may still have been missed. Zero-point motion and the entropy of vibrations are left out.", "The remaining notes are on the crystal's structure and ground state.", "The magnetic order is undecided, since the lowest states are too close to rank with confidence.", "In its magnetic order, a distortion strains the crystal by up to 1.5% and shifts atoms by up to 0.05 Å, which is averaged out in the structure that is given."]}, "run_times": {"this_property": ["Choice of a supercell: 2 s on 16 vCPUs (Intel Xeon).", "r²SCAN single point (16 atoms, 900 k-points, spin-polarised): 93 s on 16 vCPUs (AMD EPYC).", "r²SCAN single point, 6 runs (spin-polarised): from 78 s (16 atoms, 900 k-points) to 16 min (80 atoms, 180 k-points) on 16 vCPUs (AMD EPYC), summing to 58 min.", "r²SCAN relaxation in a fixed cell, 12 runs (80 atoms, 3×3×3 k-mesh, spin-polarised): from 3.6 min (5 steps) to 8.9 min (12 steps) on 16 vCPUs (AMD EPYC), summing to 67 min.", "Together these used 34 vCPU-hours.", "Its runs, timed or not, include those on the perfect crystal, but not any shared ones behind its elements' energies and its competing phases."]}}